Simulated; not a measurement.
{"formula": "MnB4", "space_group": "Pnnm", "property": "relaxed structure and ground state", "method": {"name": "r²SCAN", "program": "VASP 6.6.1", "in_general": "The crystal is relaxed with density functional theory in VASP, a plane-wave PAW code, using r²SCAN, a meta-GGA functional, with spin. DFT starts from a learned potential's guess (PET-MAD or PET-OMat) where that lies near the starting structure, and from the starting structure too where the guess goes far. A few collinear magnetic orders are tried wherever a moment survives, and the relaxation keeps the starting symmetry unless such an order lowers it. All this is at 0 K, for perfectly ordered crystals, without zero-point energy, spin–orbit coupling, a Hubbard U or long-range dispersion forces. VASP gives the energies, forces and stresses, and our own optimiser moves the atoms and the cell, with the stress corrected for the finite cutoff.", "caveats": ["In our tests r²SCAN made most magnetic metals' net moments too large, a few by over half. A weak moment can be several times too large, and even a large one may not be real."]}, "notes": ["In our tests r²SCAN made most magnetic metals' net moments too large, a few by over half. A weak moment can be several times too large, and even a large one may not be real."], "values": {"volume_Å3_per_atom": 7.21, "density_g_per_cm3": 4.52, "formation_energy_eV_per_atom": -0.233, "cohesive_energy_eV_per_atom": 5.81, "band_gap_eV": 0.0, "magnetic_order": "antiferromagnetic", "net_spin_moment_μB_per_formula_unit": 0.0, "largest_atomic_spin_moment_μB": 0.74}, "structure": {"cell": {"a": 4.598, "b": 5.337, "c": 2.94}, "sites": [["Mn", "2a", 0, 0, 0], ["B", "4g", 0.1669, 0.369, 0], ["B", "4g", 0.2344, 0.6833, 0]], "relaxed_in": "r²SCAN", "starting_structure": "a calculated one from the Materials Project", "before_relaxation": {"space_group": "P2_1/c", "cell": {"a": 5.422, "b": 5.327, "c": 5.455, "beta": 114.82}, "sites": [["Mn", "4e", 0.2287, 0.0006, 0.2223], ["B", "4e", 0.1352, 0.6871, 0.362], ["B", "4e", 0.1707, 0.1299, 0.8244], ["B", "4e", 0.3367, 0.6293, 0.1582], ["B", "4e", 0.3706, 0.1814, 0.6255]]}}, "notes_on_the_results": {"notes": ["Relaxed MnB₄: space group Pnnm, 10 atoms in the primitive cell, 7.21 Å³ per atom, 4.52 g/cm³", "The crystal began in space group P2_1/c with 20 atoms in the primitive cell, and ended within 0.03 Å of this higher symmetry.", "Neighbours: Mn has 12 B at 2.00 to 2.24 Å. B1 has 5 B at 1.71 to 2.08 Å and 3 Mn (1 at 2.11 and 2 at 2.24 Å). B2 has 4 B (1 at 1.71, 2 at 1.83 and 1 at 1.87 Å) and 3 Mn (1 at 2.00 and 2 at 2.15 Å). The shortest Mn–Mn distance is 2.94 Å.", "DFT ends in this structure both from the starting structure and from a learned potential's guess.", "Formation energy: −0.233 eV per atom, from antiferromagnetic δ-Mn (space group Im-3m, lower in r²SCAN than its usual form) and α-rhombohedral B (space group R-3m).", "Magnetism: antiferromagnetic, with no net moment. Spins are parallel out to 2.94 Å, and opposed in all of the Mn–Mn pairs at 3.82 Å and in none at 4.60 Å. The spins form alternating (010) layers, 2.7 Å apart. The moments within atomic spheres, whose radii are about 0.4 of each atom's shortest bond and so grow with it, are Mn ±0.74 μB.", "This is the lowest state found from 28 collinear starts. On one structure close to the final one, rougher runs with fewer k-points give the states these energies in meV per Mn, by the share of Mn–Mn pairs that are opposed: this order (none at 2.94 Å, all at 3.82 Å and none at 5.34 Å), −14.4; none at 2.94 Å, half at 3.82 Å and all at 5.34 Å, −9.8; none at 2.94 Å, half at 3.82 Å and none at 5.34 Å, −7.1; parallel, 0; all at 2.94 Å, half at 3.82 Å and none at 5.34 Å (0.4 μB on Mn), +133. With each relaxed and with the full k-points, this state lies 15.9 meV per Mn below parallel spins. The list leaves out further states, from +47 up.", "Parallel spins gain 40 meV per Mn over the state without moments, to which they first led, when they are relaxed from the opposed order's symmetrised structure and larger moments. That shifts atoms by up to 0.14 Å, and the gain includes any tilts or other moves that come with it. The comparison of the orders is with that state.", "Band gap (r²SCAN): none, so it is a metal. Its electrons could fill whole bands, but these overlap the next by at least 1.59 eV. The density of states at the Fermi level, averaged over about 0.1 eV, is 0.05 per eV per atom."]}, "run_times": {"this_calculation": ["VASP, r²SCAN single point, 9 runs (20 atoms, light settings): from 2.4 min (36 k-points, spin-polarised) to 14 min (216 k-points, spin-polarised) on 4 vCPUs (AMD EPYC), summing to 70 min.", "VASP, r²SCAN single point, 29 runs: from 2.9 min (10 atoms, 616 k-points, spin-polarised) to 44 min (40 atoms, 75 k-points, spin-polarised, light settings) on 16 vCPUs, summing to 6.2 h.", "The learned potential PET-OMat, finite-difference Hessian to precondition DFT's relaxation, 7 runs (20 atoms): 10 to 15 s each on 4 vCPUs (AMD EPYC), summing to 90 s.", "VASP, r²SCAN relaxation, 4 runs (20 atoms): from 3.0 min (56 k-points, 2 steps) to 31 min (64 k-points, spin-polarised, 12 steps) on 16 vCPUs (AMD EPYC), summing to 55 min.", "VASP, r²SCAN relaxation, 3 runs (20 atoms, 150 k-points, spin-polarised, 3 steps): 5.7 to 11 min each on 32 vCPUs (AMD EPYC), summing to 26 min.", "VASP, r²SCAN single point with band energies (10 atoms, 616 k-points, bands at 435 k-points, spin-polarised): 8.4 min on 16 vCPUs (Intel Xeon).", "Together these used 135 vCPU-hours."]}}